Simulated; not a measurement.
{"formula": "Mg3ZnIn2", "space_group": "P4/mmm", "property": "surface energy and work function", "of": {"face": "(0 0 1)", "termination": "half a plane of Mg, with In at 2.24 Å beneath it as cut"}, "method": {"name": "r²SCAN on a slab", "program": "dft", "known_error": "In our r²SCAN tests, work functions were 0.2 eV too low on average and up to 0.7 (37 faces of 16 crystals), and five elements' mean surface energies within 21% of measurement; compounds' are untested."}, "notes": ["The surface stress is rough: in our test on one face of a metal, it went from 0.8 to 1.9 N/m with the mesh and the thickness.", "The cut leaves half of one plane on each side, and a face that ends in a whole plane can have very different values.", "The cut breaks 40.1 Mg–In (3.17 Å) and 10.0 Mg–Mg (3.16 Å) bonds per nm², for the two new faces together.", "The slab is bare and stoichiometric. A learned potential (PET-OMat) chose its cut and starting positions, from which r²SCAN relaxed it. A reconstruction may have been missed, and no other thickness was tried."], "values": {"surface_energy_J_per_m2": 0.77, "work_function_eV": 3.61, "tensile_surface_stress_averaged_over_directions_N_per_m": 0.2, "outer_atoms_move_out_from_slab_middle_A": {"Mg": -0.33}}, "structure": {"cell": {"a": 3.157, "c": 12.618}, "sites": [["Mg", "1a", 0, 0, 0], ["Mg", "2g", 0, 0, 0.3596], ["Zn", "1d", 0.5, 0.5, 0.5], ["In", "2h", 0.5, 0.5, 0.1778]], "relaxed_in": "r²SCAN", "starting_structure": "a calculated one from the Alexandria database", "slab": {"atoms": 12, "thickness_A": 12.6, "surface_cell": {"a": 3.16, "b": 6.31, "gamma": 90.0}}}, "ground_state": {"method": "r²SCAN", "program": "dft", "energy_above_hull_meV_per_atom": 37, "magnetic_order": "none"}, "notes_on_the_results": {"notes": ["Another cut of this face gives 0.72 J/m², as the mean of its two sides.", "Another cut of this face gives 0.77 J/m², as the mean of its two sides."]}, "run_times": {"this_property": ["The learned potential PET-OMat, first guess at the structure, which DFT may not use (6 atoms): 8 s on 4 vCPUs (AMD EPYC).", "The learned potential PET-OMat, screening and relaxations of candidate slabs, 3 runs (at most 112 atoms): from 26 s (1 face) to 5.2 min (14 faces) on 16 vCPUs (AMD EPYC), summing to 7.1 min.", "r²SCAN relaxation in a fixed cell, 4 runs (cell with vacuum): from 16 s (12 atoms, 72 k-points, 4 steps) to 90 s (60 atoms, 24 k-points, 7 steps) on 16 vCPUs, summing to 3.3 min.", "r²SCAN relaxation in a fixed cell, 2 runs (6 atoms, 144 k-points, cell with vacuum, 4 steps): 38 to 40 s each on 4 vCPUs (Intel Xeon).", "r²SCAN single point, 6 runs: from 10 s (12 atoms, 162 k-points, cell with vacuum) to 2.1 min (60 atoms, 54 k-points, cell with vacuum) on 16 vCPUs, summing to 3.9 min.", "r²SCAN single point, 5 runs (6 atoms): from 29 s (324 k-points, cell with vacuum) to 64 s (1,872 k-points) on 4 vCPUs (Intel Xeon), summing to 3.3 min.", "Together these used 4.1 vCPU-hours.", "These runs were for 6 cuts of its faces together."]}}